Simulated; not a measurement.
{"formula": "Nd3Cu4Ge4", "space_group": "Immm", "property": "surface energy and work function", "of": {"face": "(0 1 1)", "termination": "Nd, with Cu at 0.10 Å and Ge at 0.33 Å beneath it as cut"}, "method": {"name": "r²SCAN on a slab", "program": "our DFT code", "known_error": "In our r²SCAN tests, work functions were 0.2 eV too low on average and up to 0.7 (37 faces of 16 crystals), and five elements' mean surface energies within 21% of measurement; compounds' are untested."}, "notes": ["The surface stress is rough: in our test on one face of a metal, it went from 0.8 to 1.9 N/m with the mesh and the thickness.", "The cut breaks 14.7 Nd–Ge (3.14 to 3.55 Å), 11.8 Nd–Cu (3.06 Å), 8.8 Nd–Nd (3.82 to 3.86 Å), 5.9 Cu–Ge (2.71 Å) and 2.9 Ge–Ge (2.51 Å) bonds per nm², for the two new faces together.", "The slab is bare and stoichiometric. A learned potential (PET-OMat) chose its cut and starting positions, from which r²SCAN relaxed it. A reconstruction may have been missed, and no other thickness was tried.", "The remaining notes are on the crystal's structure and ground state.", "Nd is calculated as trivalent, with its 4f electrons held in the core, so their moment and levels are left out. Its PAW file is pslibrary's, regenerated with an added f projector that was set by agreement with VASP."], "structure": {"cell": {"a": 4.31, "b": 6.71, "c": 14.272}, "sites": [["Nd", "2a", 0, 0, 0], ["Nd", "4j", 0.5, 0, 0.3662], ["Cu", "8l", 0, 0.3158, 0.3348], ["Ge", "4h", 0, 0.1873, 0.5], ["Ge", "4i", 0, 0, 0.2159]], "relaxed_in": "r²SCAN", "starting_structure": "a calculated one from the Materials Project", "slab": {"atoms": 22, "thickness_A": 12.1, "surface_cell": {"a": 4.31, "b": 8.17, "gamma": 74.7}}}, "values": {"surface_energy_J_per_m2": 1.23, "work_function_eV": 3.46, "tensile_surface_stress_averaged_over_directions_N_per_m": 1.1, "outer_atoms_move_out_from_slab_middle_A": {"Nd": 0.0}}, "ground_state": {"method": "r²SCAN", "program": "our DFT code", "energy_above_hull_meV_per_atom": 15, "magnetic_order_without_4f_moments": "none"}, "run_times": {"this_property": ["The learned potential PET-OMat, first guess at the structure, which DFT may not use (11 atoms): 11 s on 4 vCPUs (AMD EPYC).", "The learned potential PET-OMat, screening and relaxations of candidate slabs, 4 runs (at most 112 atoms): from 45 s (1 face) to 4.3 min (13 faces) on 16 vCPUs, summing to 6.9 min.", "Our DFT code, r²SCAN relaxation in a fixed cell, 3 runs (cell with vacuum): from 35 s (22 atoms, 45 k-points, 6 steps) to 2.2 min (55 atoms, 18 k-points, 5 steps) on 16 vCPUs, summing to 3.6 min.", "Our DFT code, r²SCAN relaxation in a fixed cell (22 atoms, 54 k-points, cell with vacuum, 4 steps): 5 s on one H100 GPU.", "Our DFT code, r²SCAN single point, 4 runs: from 98 s (11 atoms, 1,170 k-points) to 4.6 min (22 atoms, 117 k-points, cell with vacuum) on 4 vCPUs, summing to 14 min.", "Our DFT code, r²SCAN single point, 4 runs: from 51 s (44 atoms, 49 k-points, cell with vacuum) to 2.9 min (55 atoms, 36 k-points, cell with vacuum) on 16 vCPUs, summing to 7.0 min.", "Together these used 5.6 vCPU-hours and 5 s of an H100.", "These runs were for 4 cuts of its faces together."]}}